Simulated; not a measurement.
{"formula": "ThSnI6", "space_group": "P-31c", "property": "orbital make-up of the electronic states", "method": {"name": "r²SCAN+rVV10, with Löwdin's projections of the states", "program": "our DFT code", "known_error": "In our tests on 61 crystals, our DFT code and VASP agreed within 0.05 eV on a centre and 1 point on a share nine times in ten, but another choice of orbitals often changes a share by 10 to 60% of itself, and typically moves a centre by 0.1 eV, or by 0.3 for an early metal's d and 0.7 for a metal's p."}, "notes": ["Our DFT code projects the states on free atoms' orbitals, made orthogonal by Löwdin's method, and our own script averages over energy, so counts and shares are approximate.", "A shell's centre is the mean energy of the middle 80% of its filled states, over all its element's atoms, and its marks are the means around their 10% and 90% points. Its count includes its share of the bonds, so a formally empty shell has one too.", "Energies are from the valence-band top, and states are counted down to −12 eV, or −17 for Th 6d, Sn 5s, Sn 5p and I 5p. A shell may have gaps between its marks, so its centre is a mean and needn't be a level. Weight in a distant band can pull a mark far out, and the centre too.", "The shares of the highest filled and the lowest empty state are means over any states that are degenerate with them. Those within 0.3 eV can differ, since a flatter band nearby can outweigh that state.", "In reality the 5f states of Th are much changed by spin–orbit coupling and by correlation, which are left out, so their figures are only a rough guide.", "The rest of the states lies in shells that aren't named, such as most elements' outer s, or in no orbital, as between the atoms. Most metals' empty p shells aren't projected on, so their neighbours' counts and shares take in part of that weight.", "The d shell of Th is wide enough to take in part of the neighbours' states, so its weight in the filled states can be too high.", "The f shell of Th is empty in the free atom, so its count is mixed in from other states, and its weight in the filled states depends much on the projection.", "r²SCAN puts the empty f levels of Th too low, so their share of the lowest empty states can be too high.", "These states are calculated without spin–orbit coupling, which would split I 5p, Sn 5p, Th 5f and Th 6d.", "The remaining notes are on the crystal's structure and ground state.", "The gap of a halide in r²SCAN+rVV10 is typically 25 to 35% too narrow, by our tests.", "With spin–orbit coupling a gap in r²SCAN+rVV10 is usually too narrow, so it needn't be nearer the real one than the gap without."], "structure": {"cell": {"a": 7.571, "c": 13.997}, "sites": [["Th", "2c", "1/3", "2/3", 0.25], ["Sn", "2b", 0, 0, 0], ["I", "12i", -0.0092, 0.3415, 0.1257]], "relaxed_in": "r²SCAN+rVV10", "starting_structure": "a calculated one from the Materials Project"}, "values": {"filled_shells": {"Th 6d": {"electrons_per_atom": 2.3, "centre_eV": null, "lower_mark_eV": null, "upper_mark_eV": -1.4}, "Th 5f": {"electrons_per_atom": 0.6, "centre_eV": -1.48, "lower_mark_eV": -2.7, "upper_mark_eV": -0.7}, "Sn 5s": {"electrons_per_atom": 1.9, "centre_eV": -5.61, "lower_mark_eV": -8.0, "upper_mark_eV": -0.5}, "Sn 5p": {"electrons_per_atom": 1.6, "centre_eV": null, "lower_mark_eV": null, "upper_mark_eV": -1.9}, "I 5p": {"electrons_per_atom": 5.2, "centre_eV": -1.99, "lower_mark_eV": -3.4, "upper_mark_eV": -0.9}}, "shares_within_0.3_eV_of_the_valence_band_top_percent": {"I 5p": 70, "Sn 5s": 22, "Th 5f": 4, "Th 6d": 2, "Sn 5p": 1, "the rest": 2}, "shares_within_0.3_eV_of_the_conduction_band_bottom_percent": {"Th 6d": 34, "Sn 5p": 31, "Th 5f": 21, "I 5p": 6, "the rest": 7}, "shares_of_the_highest_filled_state_percent": {"I 5p": 71, "Sn 5s": 23, "Th 5f": 4, "the rest": 1}, "shares_of_the_lowest_empty_state_percent": {"Th 6d": 53, "Sn 5p": 34, "I 5p": 4, "Th 5f": 1, "the rest": 7}}, "ground_state": {"method": "r²SCAN+rVV10", "program": "our DFT code", "energy_above_hull_meV_per_atom": 39, "magnetic_order": "none"}, "notes_on_the_results": {"notes": ["Part of Th 6d lies far down, among the s bands, which pull its lower mark down to −11.3 eV, and can pull its centre too, which comes out at −3.36 eV, so neither is given as a value.", "Part of Sn 5p lies far down, among the s bands, which pull its lower mark down to −11.7 eV, and can pull its centre too, which comes out at −3.97 eV, so neither is given as a value."]}, "run_times": {"this_property": ["Our DFT code, r²SCAN+rVV10 single point with density of states (16 atoms, 48 k-points, 324-point k-mesh for the density of states): 38 s on 16 vCPUs (AMD EPYC)."]}}